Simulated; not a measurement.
{"formula": "Ag2InAlSe4", "space_group": "I-4", "property": "self-trapping of a carrier as a small polaron", "of": {"carrier": "hole"}, "method": {"name": "r²SCAN+rVV10 supercell at one k-point, searched from several distortions in PBEsol, with the carrier's self-interaction avoided by taking its energy from an orbital of the distorted, neutral cell and its forces from a run with a twentieth of it", "program": "VASP 6.6.1, with our DFT code for the permittivities", "known_error": "In 34 cases in oxides and halides, of which only three were free holes, it agreed with measurement on whether a carrier traps itself."}, "notes": ["A starting distortion around a single atom was calculated for Se and Ag, and for no other element.", "Only a few of the crystal's bonds and sites were distorted, so a trap elsewhere isn't ruled out.", "The remaining notes are on the crystal's structure and ground state.", "r²SCAN+rVV10 puts Cu's and Ag's filled d levels too high, so such a compound's gap is typically 0.6 to 1.1 eV too narrow, and can close."], "values": {"trapping_energy_eV": 0.0}, "structure": {"cell": {"a": 6.051, "c": 11.316}, "sites": [["Ag", "2a", 0, 0, 0], ["Ag", "2c", 0, 0.5, 0.25], ["In", "2b", 0, 0, 0.5], ["Al", "2d", 0, 0.5, 0.75], ["Se", "8g", 0.2292, 0.2652, 0.632]], "relaxed_in": "r²SCAN+rVV10", "starting_structure": "a calculated one from the Materials Project"}, "ground_state": {"method": "r²SCAN+rVV10", "program": "our DFT code", "energy_above_hull_meV_per_atom": 1, "magnetic_order": "none"}, "notes_on_the_results": {"notes": ["The supercell has 48 atoms, and its images lie 11.1 Å apart. In that cell, at one mean-value k-point, away from Γ, VASP relaxed five starting distortions with PBEsol, in which none bound the hole, and then the likeliest of them with r²SCAN+rVV10. In r²SCAN+rVV10, at that k-point, the undistorted cell's highest filled orbital is 54% on Se and 44% on Ag, counting only what lies within spheres about the atoms.", "No self-trapped hole was found. From the likeliest starting structure it spread too far to count as localised in both functionals, even when the forces that it exerts on the atoms were artificially increased. So the trapping energy is given as 0. A large polaron, wider than the cell, isn't ruled out."]}, "run_times": {"this_property": ["Our DFT code, r²SCAN single point, 2 runs (8 atoms): 12 s (200 k-points) and 14 s (4×4×4 k-mesh) on 4 vCPUs.", "Our DFT code, r²SCAN single point with band energies, 2 runs (8 atoms, 4×4×4 k-mesh): 11 s (bands at 62 k-points) and 13 s (bands at 3 k-points) on 4 vCPUs.", "Our DFT code, r²SCAN DFPT Γ-point phonons, permittivity and Born charges with their ground state (8 atoms, 5×5×5 k-mesh, 8×8×8 k-mesh for the density and further k-points of its own for the field's response): 3.4 min on 4 vCPUs (AMD EPYC).", "pydefect, finite-size charge corrections, 2 runs: 2 s each on 4 vCPUs (Intel Xeon)."]}}